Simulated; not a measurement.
{"series": "Selective deposition: a molecule's loss from a layer of EtOH [ethanol] on a disordered RuO₂ layer on Ru(0001), with 3.8 OH per nm² (a model of ruthenium's native oxide), by each co-reactant", "what_changes": "the co-reactant", "about": "These values are gathered from the members' own records, and the series may have further members that aren't given here. A pair of members is compared in the methods that have both. The methods disagree on it if two put it in opposite orders, each by more than any stated margin, and it's otherwise too close to tell if one is within that margin. Signs are counted likewise. A percentage is null where the mean size is within the margin. Agreement between methods doesn't show that they're right.", "quantities": [{"quantity": "the energy of the fastest reaction's top, from the reactants, in eV", "methods_and_checks": ["Each member is the first loss from one small, full layer, of a molecule from its better-held half (or of the nearest pairs, for a disulfide). A molecule's going back as it came is left out of the losses by heat. Which sorts were searched depends on what lies near those molecules, such as a proton of the face's, so a difference between members may be their packings' doing. A lower path, or another reaction altogether, may exist. Plane-wave PAW DFT on slabs in the DFT code. Learned potentials proposed the structures, r²SCAN+rVV10 converged them, and any other method is a single point on those. Energies have no zero-point terms. The fastest of the searched reactions is taken for each member, by transition-state theory at 250 °C and 10 Pa, so its sort can change along the series. No rate can exceed the gas's collisions with a site. A star marks what is bound to the surface, and an amorphous face is one small patch, whose sites may not be typical. A product can fall back until its by-product leaves, or until a further step uses it up, which is assumed to take a second. An H atom that splits off an arriving molecule on a metal is assumed not to return. This method's transition states missed our check against measurements: r²SCAN+rVV10 put 18 of 19, mostly of small molecules on silicon and metals, lower against the gas than experiments do, and was off by 0.38 eV on average (76% of their mean size, or 3.7 decades in a rate at 250 °C), and rev-vdW-DF2 by 0.30 eV (59%). A second check judged r²SCAN+rVV10's mean errors by pass marks that we fixed beforehand. Its measurements are mostly of small molecules, and its desorptions mostly of weakly bound ones, near 200 K. The 55 free-energy barriers to desorption from metals were 22% off, mostly too high, which passes, but is no better than guessing one value for all (rev-vdW-DF2 was 30% off, mostly too low, and misses). Without Au and Ag r²SCAN+rVV10's error is 32%, which would miss. The 31 on bare oxides and graphite were 18% off, which passes (rev-vdW-DF2 was 29% off, and misses). The 20 prefactors of desorption were 1.5 decades off, mostly too high, which only just passes, but is no better than guessing one value for all. The 16 free-energy barriers to a first reaction on metals were 26% off, mostly too low, which misses (rev-vdW-DF2 was 26% off, mostly too low, and misses). The 14 free-energy barriers to a layer's decomposition on metals were 51% off, mostly too high, which misses, and is no better than guessing one value for all (rev-vdW-DF2 was 50% off, and misses). The worst was four times too high, in a perfect layer that left its fragments no free site, and 3 more layers gave no value. The 10 chances that a precursor reacts at a collision were 4.2 decades off, too high in 8, which misses, and is no better than guessing one value for all (rev-vdW-DF2 was 4.0 decades off, too high in 8, and misses). About half of those references are our estimates from the dose that saturates a face, whereas the calculation is for its best site. The 12 chances that H₂ or CH₄ reacts at a collision with a metal were 1.6 decades off, too high in 12, which passes (rev-vdW-DF2 was 1.0 decades off, too high in 10, and passes). The 43 full layers' densities were 27% off, which misses. On metals the outcome was right for 42 of 43 molecules that react on heating, and 18 of 27 that leave whole, which misses. Another 5 of its slowest cases hadn't ended. No rate was checked for a precursor of Mo, Ru or Hf, on a native oxide, or for any precursor on a layer. These are calculated steps on ideal slabs, and no forecast of whether or where a film grows, even where the methods agree. A rule that we built on such steps called 22 of 50 published cases of selective deposition rightly (44%), where always saying “no selectivity” gets 25."], "members": [{"member": "H₂ [hydrogen]", "note": "C₂H₅O* + H₂ → EtOH + H*. Its top has no imaginary vibration among the atoms that were moved, so it's very flat, or needs more of the face to move. Its saddle is very loose, or another motion's. An estimate of a top's vibrations is raised by 0.07 eV at 500 K, which is the median excess of the calculated ones in like losses.", "r²SCAN+rVV10": 0.54, "rev-vdW-DF2": 0.56, "optB88-vdW": 0.48}, {"member": "H₂O [water]", "note": "C₂H₅O* + H₂O → EtOH + OH*. A stretch of its way has no located saddle, and a higher one may lie there.", "r²SCAN+rVV10": 0.18, "rev-vdW-DF2": 0.24, "optB88-vdW": 0.15}], "agreement": {"margin": 0.03, "all methods": {"on_each_member's_sign": {"agree": 2, "disagree": 0}, "on_each_pair's_order": {"agree": 1, "disagree": 0}}, "rev-vdW-DF2 against r²SCAN+rVV10": {"on_each_member's_sign": {"agree": 2, "disagree": 0}, "on_each_pair's_order": {"agree": 1, "disagree": 0}, "mean_difference": 0.04, "mean_absolute_difference_as_percent_of_the_mean_size": 11.1, "mean_absolute_difference_in_changes_between_members_as_percent_of_their_mean_size": 11.1}, "optB88-vdW against r²SCAN+rVV10": {"on_each_member's_sign": {"agree": 2, "disagree": 0}, "on_each_pair's_order": {"agree": 1, "disagree": 0}, "mean_difference": -0.045, "mean_absolute_difference_as_percent_of_the_mean_size": 12.5, "mean_absolute_difference_in_changes_between_members_as_percent_of_their_mean_size": 8.3}}}, {"quantity": "the fastest reaction's barrier from the bound molecule, in eV", "methods_and_checks": ["Each member is the first loss from one small, full layer, of a molecule from its better-held half (or of the nearest pairs, for a disulfide). A molecule's going back as it came is left out of the losses by heat. Which sorts were searched depends on what lies near those molecules, such as a proton of the face's, so a difference between members may be their packings' doing. A lower path, or another reaction altogether, may exist. Plane-wave PAW DFT on slabs in the DFT code. Learned potentials proposed the structures, r²SCAN+rVV10 converged them, and any other method is a single point on those. Energies have no zero-point terms. The fastest of the searched reactions is taken for each member, by transition-state theory at 250 °C and 10 Pa, so its sort can change along the series. No rate can exceed the gas's collisions with a site. A star marks what is bound to the surface, and an amorphous face is one small patch, whose sites may not be typical. A product can fall back until its by-product leaves, or until a further step uses it up, which is assumed to take a second. An H atom that splits off an arriving molecule on a metal is assumed not to return. This method's transition states missed our check against measurements: r²SCAN+rVV10 put 18 of 19, mostly of small molecules on silicon and metals, lower against the gas than experiments do, and was off by 0.38 eV on average (76% of their mean size, or 3.7 decades in a rate at 250 °C), and rev-vdW-DF2 by 0.30 eV (59%). A second check judged r²SCAN+rVV10's mean errors by pass marks that we fixed beforehand. Its measurements are mostly of small molecules, and its desorptions mostly of weakly bound ones, near 200 K. The 55 free-energy barriers to desorption from metals were 22% off, mostly too high, which passes, but is no better than guessing one value for all (rev-vdW-DF2 was 30% off, mostly too low, and misses). Without Au and Ag r²SCAN+rVV10's error is 32%, which would miss. The 31 on bare oxides and graphite were 18% off, which passes (rev-vdW-DF2 was 29% off, and misses). The 20 prefactors of desorption were 1.5 decades off, mostly too high, which only just passes, but is no better than guessing one value for all. The 16 free-energy barriers to a first reaction on metals were 26% off, mostly too low, which misses (rev-vdW-DF2 was 26% off, mostly too low, and misses). The 14 free-energy barriers to a layer's decomposition on metals were 51% off, mostly too high, which misses, and is no better than guessing one value for all (rev-vdW-DF2 was 50% off, and misses). The worst was four times too high, in a perfect layer that left its fragments no free site, and 3 more layers gave no value. The 10 chances that a precursor reacts at a collision were 4.2 decades off, too high in 8, which misses, and is no better than guessing one value for all (rev-vdW-DF2 was 4.0 decades off, too high in 8, and misses). About half of those references are our estimates from the dose that saturates a face, whereas the calculation is for its best site. The 12 chances that H₂ or CH₄ reacts at a collision with a metal were 1.6 decades off, too high in 12, which passes (rev-vdW-DF2 was 1.0 decades off, too high in 10, and passes). The 43 full layers' densities were 27% off, which misses. On metals the outcome was right for 42 of 43 molecules that react on heating, and 18 of 27 that leave whole, which misses. Another 5 of its slowest cases hadn't ended. No rate was checked for a precursor of Mo, Ru or Hf, on a native oxide, or for any precursor on a layer. These are calculated steps on ideal slabs, and no forecast of whether or where a film grows, even where the methods agree. A rule that we built on such steps called 22 of 50 published cases of selective deposition rightly (44%), where always saying “no selectivity” gets 25."], "members": [{"member": "H₂ [hydrogen]", "note": "C₂H₅O* + H₂ → EtOH + H*. Its top has no imaginary vibration among the atoms that were moved, so it's very flat, or needs more of the face to move. Its saddle is very loose, or another motion's. An estimate of a top's vibrations is raised by 0.07 eV at 500 K, which is the median excess of the calculated ones in like losses.", "r²SCAN+rVV10": 0.63, "rev-vdW-DF2": 0.66, "optB88-vdW": 0.62}, {"member": "H₂O [water]", "note": "C₂H₅O* + H₂O → EtOH + OH*. A stretch of its way has no located saddle, and a higher one may lie there.", "r²SCAN+rVV10": 0.94, "rev-vdW-DF2": 0.8, "optB88-vdW": 0.75}], "agreement": {"margin": 0.03, "all methods": {"on_each_member's_sign": {"agree": 2, "disagree": 0}, "on_each_pair's_order": {"agree": 1, "disagree": 0}}, "rev-vdW-DF2 against r²SCAN+rVV10": {"on_each_member's_sign": {"agree": 2, "disagree": 0}, "on_each_pair's_order": {"agree": 1, "disagree": 0}, "mean_difference": -0.055, "mean_absolute_difference_as_percent_of_the_mean_size": 10.8, "mean_absolute_difference_in_changes_between_members_as_percent_of_their_mean_size": 54.8}, "optB88-vdW against r²SCAN+rVV10": {"on_each_member's_sign": {"agree": 2, "disagree": 0}, "on_each_pair's_order": {"agree": 1, "disagree": 0}, "mean_difference": -0.1, "mean_absolute_difference_as_percent_of_the_mean_size": 12.7, "mean_absolute_difference_in_changes_between_members_as_percent_of_their_mean_size": 58.1}}}, {"quantity": "the fastest reaction's effective free-energy barrier G at 250 °C and 10 Pa, in eV, such that its rate for a site is (kT/h) exp(−G/kT)", "methods_and_checks": ["Each member is the first loss from one small, full layer, of a molecule from its better-held half (or of the nearest pairs, for a disulfide). A molecule's going back as it came is left out of the losses by heat. Which sorts were searched depends on what lies near those molecules, such as a proton of the face's, so a difference between members may be their packings' doing. A lower path, or another reaction altogether, may exist. Plane-wave PAW DFT on slabs in the DFT code. Learned potentials proposed the structures, r²SCAN+rVV10 converged them, and any other method is a single point on those. Energies have no zero-point terms. The fastest of the searched reactions is taken for each member, by transition-state theory at 250 °C and 10 Pa, so its sort can change along the series. No rate can exceed the gas's collisions with a site. A star marks what is bound to the surface, and an amorphous face is one small patch, whose sites may not be typical. A product can fall back until its by-product leaves, or until a further step uses it up, which is assumed to take a second. An H atom that splits off an arriving molecule on a metal is assumed not to return. This method's transition states missed our check against measurements: r²SCAN+rVV10 put 18 of 19, mostly of small molecules on silicon and metals, lower against the gas than experiments do, and was off by 0.38 eV on average (76% of their mean size, or 3.7 decades in a rate at 250 °C), and rev-vdW-DF2 by 0.30 eV (59%). A second check judged r²SCAN+rVV10's mean errors by pass marks that we fixed beforehand. Its measurements are mostly of small molecules, and its desorptions mostly of weakly bound ones, near 200 K. The 55 free-energy barriers to desorption from metals were 22% off, mostly too high, which passes, but is no better than guessing one value for all (rev-vdW-DF2 was 30% off, mostly too low, and misses). Without Au and Ag r²SCAN+rVV10's error is 32%, which would miss. The 31 on bare oxides and graphite were 18% off, which passes (rev-vdW-DF2 was 29% off, and misses). The 20 prefactors of desorption were 1.5 decades off, mostly too high, which only just passes, but is no better than guessing one value for all. The 16 free-energy barriers to a first reaction on metals were 26% off, mostly too low, which misses (rev-vdW-DF2 was 26% off, mostly too low, and misses). The 14 free-energy barriers to a layer's decomposition on metals were 51% off, mostly too high, which misses, and is no better than guessing one value for all (rev-vdW-DF2 was 50% off, and misses). The worst was four times too high, in a perfect layer that left its fragments no free site, and 3 more layers gave no value. The 10 chances that a precursor reacts at a collision were 4.2 decades off, too high in 8, which misses, and is no better than guessing one value for all (rev-vdW-DF2 was 4.0 decades off, too high in 8, and misses). About half of those references are our estimates from the dose that saturates a face, whereas the calculation is for its best site. The 12 chances that H₂ or CH₄ reacts at a collision with a metal were 1.6 decades off, too high in 12, which passes (rev-vdW-DF2 was 1.0 decades off, too high in 10, and passes). The 43 full layers' densities were 27% off, which misses. On metals the outcome was right for 42 of 43 molecules that react on heating, and 18 of 27 that leave whole, which misses. Another 5 of its slowest cases hadn't ended. No rate was checked for a precursor of Mo, Ru or Hf, on a native oxide, or for any precursor on a layer. These are calculated steps on ideal slabs, and no forecast of whether or where a film grows, even where the methods agree. A rule that we built on such steps called 22 of 50 published cases of selective deposition rightly (44%), where always saying “no selectivity” gets 25."], "members": [{"member": "H₂ [hydrogen]", "note": "C₂H₅O* + H₂ → EtOH + H*. Its top has no imaginary vibration among the atoms that were moved, so it's very flat, or needs more of the face to move. Its saddle is very loose, or another motion's. An estimate of a top's vibrations is raised by 0.07 eV at 500 K, which is the median excess of the calculated ones in like losses. In r²SCAN+rVV10 that rate is 10^-3.3 s⁻¹.", "r²SCAN+rVV10": 1.7, "rev-vdW-DF2": 1.72, "optB88-vdW": 1.65}, {"member": "H₂O [water]", "note": "C₂H₅O* + H₂O → EtOH + OH*. A stretch of its way has no located saddle, and a higher one may lie there. In r²SCAN+rVV10 that rate is 10^-0.8 s⁻¹.", "r²SCAN+rVV10": 1.43, "rev-vdW-DF2": 1.49, "optB88-vdW": 1.4}], "agreement": {"margin": 0.05, "all methods": {"on_each_member's_sign": {"agree": 2, "disagree": 0}, "on_each_pair's_order": {"agree": 1, "disagree": 0}}, "rev-vdW-DF2 against r²SCAN+rVV10": {"on_each_member's_sign": {"agree": 2, "disagree": 0}, "on_each_pair's_order": {"agree": 1, "disagree": 0}, "mean_difference": 0.04, "mean_absolute_difference_as_percent_of_the_mean_size": 2.6, "mean_absolute_difference_in_changes_between_members_as_percent_of_their_mean_size": 14.8}, "optB88-vdW against r²SCAN+rVV10": {"on_each_member's_sign": {"agree": 2, "disagree": 0}, "on_each_pair's_order": {"agree": 1, "disagree": 0}, "mean_difference": -0.04, "mean_absolute_difference_as_percent_of_the_mean_size": 2.6, "mean_absolute_difference_in_changes_between_members_as_percent_of_their_mean_size": 7.4}}}]}